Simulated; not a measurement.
{"formula": "Ca2TiPt3Ge4", "space_group": "P-4m2", "property": "plasma frequency and Fermi velocity", "method": {"name": "r²SCAN", "program": "The DFT code and BoltzTraP2 26.3.1", "known_error": "In our tests on 28 metals, its plasma frequencies missed the measured ones by 13% in the median and were mostly too high, most of all in the magnets Fe and FeSn, at 1.7 and 2.6 times the measured."}, "notes": ["BoltzTraP2 interpolated the bands from 276 irreducible k-points. The sums over the Fermi surface are at 300 K, without spin–orbit coupling. The plasma frequency is Drude's, unscreened. All electrons are taken to have one mean free path λ, which isn't calculated. Correlations that make electrons heavier are left out."], "structure": {"cell": {"a": 4.163, "c": 10.929}, "sites": [["Ca", "2g", 0, 0.5, 0.251], ["Ti", "1a", 0, 0, 0], ["Pt", "1b", 0.5, 0.5, 0], ["Pt", "2g", 0, 0.5, 0.6278], ["Ge", "1c", 0.5, 0.5, 0.5], ["Ge", "1d", 0, 0, 0.5], ["Ge", "2g", 0, 0.5, 0.8583]], "relaxed_in": "r²SCAN", "starting_structure": "a calculated one from the Alexandria database"}, "values": {"plasma_frequency_eV": 3.58, "rms_fermi_velocity_1e5_m_per_s": 4.79, "resistivity_times_mean_free_path_1e-16_ohm_m2": 19.3, "lowest_plasma_frequency_eV": 1.83, "highest_plasma_frequency_eV": 4.19, "resistivity_times_mean_free_path_along_best_axis_1e-16_ohm_m2": 14.4, "resistivity_times_mean_free_path_along_worst_axis_1e-16_ohm_m2": 60.8}, "ground_state": {"method": "r²SCAN", "program": "dft", "energy_above_hull_meV_per_atom": 81, "magnetic_order": "none"}, "notes_on_the_results": {"notes": ["The plasma frequency is 4.19 eV in the ab plane and 1.83 along c, with a root mean square of 3.58. On their own k-mesh, these sums have 0.40 states per eV and atom at the Fermi level.", "The resistivity times λ is 14.4 × 10⁻¹⁶ Ω m² in the ab plane and 60.8 along c, with a harmonic mean of 19.3."]}, "run_times": {"this_property": ["r²SCAN single point with band energies (10 atoms, 256 k-points, bands at 50 k-points): 36 s on 4 vCPUs (AMD EPYC).", "r²SCAN single point with band energies, 4 runs (10 atoms, 256 k-points): from 12 s (bands at 115 k-points) to 34 s (bands at 320 k-points) on 16 vCPUs (AMD EPYC), summing to 93 s.", "BoltzTraP2, band interpolation and Boltzmann transport, 3 runs (10 atoms, 7 bands): from 3 s (50 irreducible k-points) to 4 s (276 irreducible k-points) on 4 vCPUs (AMD EPYC), summing to 11 s.", "Together these used 28 vCPU-minutes."]}}